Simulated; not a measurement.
{"reaction": "VO(NH2)3 → VO(NH2)2 + NH2", "what": "Loss of NH2 from triamidooxovanadium as a radical, in the gas", "ligands": {"NH2": "amido"}, "about": "Each species is calculated as one uncharged molecule in vacuum, in its lowest form found, whatever its form in a real solid, liquid or vapour. Molecules are chosen to fill series, and some have never been made.", "series": ["Loss of NH2 from MO(NH2)3 as a radical, in the gas", "Loss of X from V(O)X3 as a radical, in the gas"], "method": {"program": "The DFT code, in Gaussian basis sets, with all electrons and scalar relativity (X2C).", "structures": "Shapes, conformers and spins were searched with the learned potential OrbMol-v2. The lowest few of each spin were then relaxed in PBE0-D3(BJ), which also gave the harmonic vibrations. That used x2c-TZVPPall on C and H, and the energies' basis on other atoms.", "energies": "Single points on those structures, each with a search for lower electronic states, in x2c-TZVPPall (quadruple zeta from K on) with added diffuse functions, and with no counterpoise correction. Open shells are unrestricted, and so is a singlet where that lowers it. Each species has the spin that is lowest in ωB97M-V, which is the main method. ωB97M(2) is a double hybrid. Its second-order term can fail badly for a partly filled d shell, above all in the first row.", "CCSD(T)": "On restricted Hartree–Fock orbitals, in x2c-TZVPPall, plus MP2's change on going to x2c-QZVPPall with added diffuse functions. Hf to Hg instead have cc-pwCVTZ-PP and cc-pwCVQZ-PP, with core potentials. The valence is correlated, with any shells just under it, and the rest is frozen. It isn't extrapolated to a complete basis.", "thermal_terms": "An ideal gas at 1 bar, of rigid rotors with PBE0-D3(BJ)'s unscaled harmonic vibrations. The entropy of modes under about 100 cm⁻¹ is damped by Grimme's formula. Only one conformer counts, so entropies and free energies of floppy molecules are rough. All the methods share these terms, and the spin–orbit shift.", "charges_and_bond_orders": "Intrinsic charges and spin populations come from the DFT code's own form of intrinsic atomic orbitals, and bond orders are Wiberg–Mayer indices in similar orbitals.", "spin_orbit_coupling": "Only degenerate radicals' first-order lowering is counted, from their PBE0 orbitals, or for a free atom from the DFT code's built-in PBE atom."}, "check_against_measurements": "This reaction counts as unchecked, as the check had too few cases like it. On 30 measured transition metals' bond enthalpies (nearly all to F, Cl or methyl, and none of them to Zr or Hf), ωB97M-V is off by a mean of 18 kJ/mol (4.8%), and passes the marks that were set beforehand.", "check_of_the_search": "Of 139 random reactions that were searched again, with 2.5 times the effort and other random starts, 0 of 263 species and 2 of 32 saddles came out over 4 kJ/mol lower. The largest fall in a barrier was 41 kJ/mol (13%). The reaction enthalpies moved by a mean of 0.1 kJ/mol (0.04%). That leaves out 1 whose repeat hadn't ended.", "products_less_reactants": {"enthalpy_at_298_K_kJ_per_mol": {"ωB97M-V": 286.8, "PBE0-D3(BJ)": 291.9, "r²SCAN-D4": 315.3, "ωB97M(2)": 324.5, "CCSD(T)": 311.7}, "agreement": "The 5 values agree on its sign. They span 38 kJ/mol, or 13% of ωB97M-V's.", "its_parts_kJ_per_mol": {"ωB97M-V electronic energy": 299.9, "spin–orbit shift": 0.0, "PBE0-D3(BJ) zero-point energy": -17.8, "heating to 298 K": 4.7}, "PBE0-D3(BJ)_entropy_at_298_K_J_per_mol_K": 165, "ωB97M-V_Gibbs_energy_at_1_bar_kJ_per_mol": {"298 K": 238, "500 K": 205, "700 K": 173}, "D3(BJ)_dispersion's_part_of_PBE0's_value_kJ_per_mol": 6.8}, "the_broken_bond_in_PBE0-D3(BJ)": {"ligand": "NH2", "distances_Å": {"V–N": 1.84}, "bond_order": 1.02, "relaxed_force_constant_N_per_m": 350, "ligand's_intrinsic_charge_e": -0.3, "ligand's_Bader_charge_e": -0.45, "electronic_energy_to_part_the_unrelaxed_fragments_kJ_per_mol": 354, "their_relaxation_afterwards_kJ_per_mol": {"the rest": -45, "the ligand": -4}}, "ceilings_on_the_rate": {"method": "A rough ceiling, as no path was searched: the equilibrium constant, times the rate at which the two products would rejoin if every collision of hard spheres 5 Å across did so, and at most kT/h. A barrier to rejoining, a change of spin or the need to line up makes the real rate lower, perhaps by powers of ten. It's the forward rate alone, in the high-pressure limit, so a small molecule at a reactor's pressure can be far slower, and a surface far faster. The rates aren't checked against measurements, and an error of 10 kJ/mol changes one 8-fold at 300 °C. The methods share their entropies, whose error can be tenfold too, and isn't in the spread.", "200 °C": {"log10_of_the_rate_per_s": {"ωB97M-V": -13.1, "PBE0-D3(BJ)": -13.7, "r²SCAN-D4": -16.2, "ωB97M(2)": -17.2, "CCSD(T)": -15.8}, "spread_across_methods_in_powers_of_ten": 4.2, "in_ωB97M-V": {"set_by": "the products' parting", "ΔH_kJ_per_mol": 286, "log10_of_the_prefactor_of_exp(−ΔH/RT)_per_s": 18.4}}, "300 °C": {"log10_of_the_rate_per_s": {"ωB97M-V": -7.6, "PBE0-D3(BJ)": -8.1, "r²SCAN-D4": -10.2, "ωB97M(2)": -11.1, "CCSD(T)": -9.9}, "spread_across_methods_in_powers_of_ten": 3.4, "in_ωB97M-V": {"set_by": "the products' parting", "ΔH_kJ_per_mol": 285, "log10_of_the_prefactor_of_exp(−ΔH/RT)_per_s": 18.3}}, "400 °C": {"log10_of_the_rate_per_s": {"ωB97M-V": -3.8, "PBE0-D3(BJ)": -4.2, "r²SCAN-D4": -6.1, "ωB97M(2)": -6.8, "CCSD(T)": -5.8}, "spread_across_methods_in_powers_of_ten": 2.9, "in_ωB97M-V": {"set_by": "the products' parting", "ΔH_kJ_per_mol": 283, "log10_of_the_prefactor_of_exp(−ΔH/RT)_per_s": 18.1}}}, "species": [{"species": "VO(NH2)3", "name": "triamidooxovanadium", "formula": "H6N3OV", "spin": "singlet", "starts_relaxed": {"by the learned potential": 32, "by DFT, until clearly higher": 1}, "in_PBE0-D3(BJ)": {"bonds_to_the_centre": [{"ligand": "O", "count": 1, "distances_Å": {"V–O": 1.558}, "bond_order": 2.05, "relaxed_force_constant_N_per_m": 849, "ligand's_intrinsic_charge_e": -0.5}, {"ligand": "NH2", "count": 3, "distances_Å": {"V–N": 1.839}, "bond_order": 1.02, "relaxed_force_constant_N_per_m": 350, "ligand's_intrinsic_charge_e": -0.3}], "angles_degrees": {"N–V–N": [110], "N–V–O": [109]}, "centre's_charge_e": {"intrinsic": 1.4, "Bader": 2.16}, "dipole_moment_D": 2.68, "highest_filled_level_eV": -6.86, "orbital_gap_eV": 5.43, "zero_point_energy_kJ_per_mol": 209.0, "entropy_at_298_K_J_per_mol_K": 352, "strongest_harmonic_infrared_bands_[cm⁻¹,km/mol]": [[432, 238], [756, 410], [1134, 214], [1525, 113], [3582, 180]], "atoms_Å": "V 0.000 0.000 0.000; O 0.730 0.719 -1.174; N -0.499 1.247 1.257; H -0.489 2.241 1.088; H -0.555 1.049 2.244; N 1.140 -1.226 0.761; H 2.132 -1.254 0.579; H 0.828 -2.087 1.184; N -1.492 -0.858 -0.650; H -1.665 -1.005 -1.633; H -2.335 -0.991 -0.112"}}, {"species": "VO(NH2)2", "name": "diamidooxovanadium", "formula": "H4N2OV", "spin": "doublet", "⟨S²⟩_in_ωB97M-V": 0.761, "starts_relaxed": {"by the learned potential": 32, "by DFT, until clearly higher": 5}, "in_PBE0-D3(BJ)": {"bonds_to_the_centre": [{"ligand": "O", "count": 1, "distances_Å": {"V–O": 1.566}, "bond_order": 2.05, "relaxed_force_constant_N_per_m": 854, "ligand's_intrinsic_charge_e": -0.56}, {"ligand": "NH2", "count": 2, "distances_Å": {"V–N": 1.853}, "bond_order": 1.01, "relaxed_force_constant_N_per_m": 352, "ligand's_intrinsic_charge_e": -0.36}], "angles_degrees": {"N–V–N": [126], "N–V–O": [117]}, "centre's_charge_e": {"intrinsic": 1.29, "Bader": 1.89}, "centre's_intrinsic_spin_population": 1.18, "dipole_moment_D": 3.29, "highest_filled_level_eV": -6.6, "orbital_gap_eV": 4.99, "zero_point_energy_kJ_per_mol": 140.8, "entropy_at_298_K_J_per_mol_K": 323, "strongest_harmonic_infrared_bands_[cm⁻¹,km/mol]": [[557, 250], [767, 197], [1109, 273], [1535, 83], [3564, 99]], "atoms_Å": "V 0.000 0.000 0.000; O -0.710 -0.528 -1.292; N 1.564 -0.853 0.511; H 2.135 -0.634 1.315; H 1.979 -1.627 0.011; N -0.797 1.421 0.882; H -0.463 1.869 1.724; H -1.650 1.873 0.582"}}, {"species": "NH2", "name": "aminyl radical", "formula": "H2N", "smiles": "[NH2]", "spin": "doublet", "⟨S²⟩_in_ωB97M-V": 0.753}], "run_times": ["search over shapes, conformers and spins, with the learned potential OrbMol-v2, 3 runs (3 to 11 atoms): 13 to 86 s each on 4 vCPUs (AMD EPYC).", "PBE0-D3(BJ) relaxations and vibrations, in the DFT code, 3 runs (3 to 11 atoms): 11 to 794 s each on 4 vCPUs (AMD EPYC).", "single points in four functionals, with PBE0's charges and bond orders, in the DFT code, 3 runs (3 to 11 atoms): 13 to 122 s each on 4 vCPUs (AMD EPYC).", "CCSD(T) in a triple-zeta basis, and MP2 in a quadruple-zeta one, in the DFT code (11 atoms): 53 s on 16 vCPUs (AMD EPYC).", "CCSD(T) in a triple-zeta basis, and MP2 in a quadruple-zeta one, in the DFT code (8 atoms): 119 s on 8 vCPUs (AMD EPYC).", "CCSD(T) in a triple-zeta basis, and MP2 in a quadruple-zeta one, in the DFT code (3 atoms): 6 s on 4 vCPUs (AMD EPYC).", "PBE0-D3(BJ) single points of the two unrelaxed fragments, in the DFT code (8 atoms): 14 s on 4 vCPUs (AMD EPYC)."]}